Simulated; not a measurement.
{"formula": "LaNi12B6", "space_group": "Cmc2_1", "property": "relaxed structure and ground state", "method": {"name": "PBE", "program": "dft", "in_general": "The crystal is relaxed with density functional theory in a plane-wave PAW code, using PBE, a GGA functional, with spin. DFT starts from a learned potential's guess (PET-MAD or PET-OMat) where that lies near the starting structure, and from the starting structure too where the guess goes far. A few collinear magnetic orders are tried wherever a moment survives, and the relaxation keeps the starting symmetry unless such an order lowers it. All this is at 0 K, for perfectly ordered crystals, without zero-point energy, spin–orbit coupling, a Hubbard U or long-range dispersion forces."}, "structure": {"cell": {"a": 9.618, "b": 7.418, "c": 11.094}, "sites": [["La", "4a", 0, 0.1673, -0.0006], ["Ni", "4a", 0, 0.2241, 0.3992], ["Ni", "4a", 0, 0.4298, 0.5842], ["Ni", "8b", 0.1335, 0.0132, 0.243], ["Ni", "8b", 0.133, 0.3278, 0.7642], ["Ni", "8b", 0.1327, 0.3425, 0.225], ["Ni", "8b", 0.1818, 0.1882, 0.5621], ["Ni", "8b", 0.1903, 0.4658, 0.4324], ["B", "4a", 0, 0.1645, 0.6673], ["B", "4a", 0, 0.486, 0.3372], ["B", "8b", 0.2054, 0.1914, 0.3776], ["B", "8b", 0.213, 0.4633, 0.6133]], "relaxed_in": "PBE", "starting_structure": "a measured one from the Crystallography Open Database", "before_relaxation": {"space_group": "Cmc2_1", "cell": {"a": 9.598, "b": 7.414, "c": 11.075}, "sites": [["La", "4a", 0, 0.1672, 0], ["Ni", "4a", 0, 0.2219, 0.3993], ["Ni", "4a", 0, 0.4324, 0.5837], ["Ni", "8b", 0.1322, 0.0126, 0.2455], ["Ni", "8b", 0.1316, 0.3267, 0.7647], ["Ni", "8b", 0.133, 0.3425, 0.225], ["Ni", "8b", 0.182, 0.1872, 0.5621], ["Ni", "8b", 0.1919, 0.4661, 0.4317], ["B", "4a", 0, 0.167, 0.667], ["B", "4a", 0, 0.486, 0.34], ["B", "8b", 0.205, 0.197, 0.376], ["B", "8b", 0.216, 0.457, 0.614]]}}, "values": {"volume_Å3_per_atom": 10.42, "density_g_per_cm3": 7.62, "formation_energy_eV_per_atom": -0.403, "band_gap_eV": 0.0, "magnetic_order": "none"}, "measured": ["Measured at an unlisted temperature: a = 9.598 Å, b = 7.414 Å and c = 11.075 Å (Izvestiya Akademii Nauk SSSR, Neorganicheskie Materialy 26, 2220, 1990; COD 1511616). The relaxed volume is 0.4% larger. In the measured cell, the relaxed fractional coordinates put every atom within 0.06 Å of its measured place."], "notes_on_the_results": {"notes": ["Relaxed LaNi₁₂B₆: space group Cmc2_1, 38 atoms in the primitive cell, 10.42 Å³ per atom, 7.62 g/cm³", "Neighbours: La has 6 B at 3.09 to 3.31 Å and 18 Ni at 3.10 to 3.40 Å [5 more B at 3.58 to 3.68 Å]. Ni1 has 3 B (2 at 2.00 and 1 at 2.06 Å), 9 Ni at 2.48 to 2.66 Å and 1 La at 3.11 Å. Ni2 has 3 B (2 at 2.09 and 1 at 2.17 Å), 9 Ni at 2.49 to 2.63 Å and 1 La at 3.13 Å [1 more B at 2.77 Å]. Ni3 has 3 B (1 at 2.02, 1 at 2.07 and 1 at 2.11 Å), 8 Ni at 2.45 to 2.72 Å and 2 La at 3.20 and 3.40 Å. Ni4 has 4 B at 2.01 to 2.10 Å, 8 Ni at 2.48 to 2.62 Å and 1 La at 3.14 Å. Ni5 has 3 B (1 at 2.05, 1 at 2.08 and 1 at 2.15 Å), 9 Ni at 2.45 to 2.63 Å and 1 La at 3.10 Å. Ni6 and Ni7 have 4 B at 2.02 to 2.14 Å, 7 Ni at 2.48 to 2.72 Å and 2 La at 3.23 to 3.36 Å [more Ni from 3.33 Å]. B1, B2, B3 and B4 have 7 Ni at 2.00 to 2.17 Å and 1 La at 3.09 to 3.31 Å.", "Formation energy: −0.403 eV per atom, from double hcp La (space group P6_3/mmc), ferromagnetic fcc Ni (space group Fm-3m) and α-rhombohedral B (space group R-3m).", "Magnetism: no moments. No lower state came from starting with parallel or opposed spins.", "Band gap (PBE): none, so it is a metal. The density of states at the Fermi level, averaged over about 0.1 eV, is 0.46 per eV per atom."]}, "run_times": {"this_calculation": ["The learned potential PET-OMat, first guess at the structure, which DFT may not use (38 atoms): 15 s on 4 vCPUs (AMD EPYC).", "PBE single point, 2 runs (38 atoms): 35 s (96 k-points, light settings) and 58 s (32 k-points, spin-polarised) on 4 vCPUs (AMD EPYC).", "PBE single point, 14 runs: from 26 s (38 atoms, 96 k-points, spin-polarised, light settings) to 2.1 min (76 atoms, 48 k-points, spin-polarised, light settings) on 16 vCPUs, summing to 11 min.", "PBE relaxation (38 atoms, 108 k-points, 5 steps): 36 s on 16 vCPUs (AMD EPYC).", "PBE single point with band energies (38 atoms, 144 k-points, bands at 129 k-points): 91 s on 16 vCPUs (AMD EPYC).", "Together these used 3.6 vCPU-hours."]}}